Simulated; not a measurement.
{"formula": "AuZn6Ga", "space_group": "P-1", "property": "optical response and colour of a metal", "method": {"name": "r²SCAN", "program": "dft", "known_error": "In our tests on 21 metals, its reflectance near 633 nm missed the measured one by 4 percentage points in the median, but by 19 to 28 in copper, TiN and AuAl₂, and in an earlier test by 38 in VN."}, "notes": ["The spectrum is that of independent particles, without local fields or spin–orbit coupling. The free electrons' damping isn't calculated, but taken as 0.1 eV. The transitions between bands are smeared by 0.1 eV, and their lifetimes, which would smooth peaks and dips, are left out.", "A reflectance is a flat surface's at normal incidence, and the colour is that of its mirror reflection in daylight. They and ε are means over polarisations. The film is free-standing and has that mean ε, and the sunlight is AM1.5G. The sphere is far smaller than the wavelength, and a value for a range is a mean over photon energy. The dip is the lowest clear local minimum from 390 to 750 nm, and its place is only rough.", "The lowest plasmon is taken as the first energy at which ε₁ rises through zero with an ε₂ under 2, or under 5 if that zero is sharp. The strongest peak of energy loss can lie far higher. Over 8 eV ε₁ often grazes zero, so the plasmon can be many eV wide, and another zero could have counted. Its energy hasn't been tested against measurement."], "values": {"unscreened_plasma_energy_of_free_electrons_eV": 7.68, "least_unscreened_plasma_energy_over_polarisations_eV": 7.41, "polarisation_of_plasmon_and_onset": "none, as they are those of the mean ε", "lowest_plasmon_eV": 12.18, "interband_onset_eV": null, "reflectance_percent": {"450 nm": 72, "550 nm": 69, "633 nm": 66, "650 nm": 66}, "permittivity_at_633_nm": {"ε1": -12, "ε2": 28}, "dip_in_reflectance": {"wavelength_nm": 640, "reflectance_percent": 66}, "interband_ε2": {"0.5 eV": 76, "0.75 eV": 49, "1 eV": 38, "1.25 eV": 31, "1.5 eV": 25, "2 eV": 28, "3 eV": 14, "5 eV": 3.3}, "plasmonic_quality_−ε1/ε2_at_633_nm": 0.43, "colour_CIELAB": {"L*": 86, "a*": -1, "b*": -3, "C*": 3}, "sunlight_absorbed_by_an_opaque_piece_percent": 24, "daylight_through_a_10_nm_film_percent": 13, "width_of_hyperbolic_range_eV": 0.0, "absorption_of_a_small_sphere_in_water_um2_per_um3": {"400 to 700 nm": 9.2, "700 to 1350 nm": 3.2}, "mean_interband_ε2_from_800_to_2500_nm": 41}, "structure": {"cell": {"a": 4.504, "b": 5.588, "c": 6.01, "alpha": 110.93, "beta": 105.12, "gamma": 104.08}, "sites": [["Au", "1a", 0, 0, 0], ["Zn", "2i", 0.1377, 0.6708, 0.2493], ["Zn", "2i", 0.2605, 0.2919, 0.5037], ["Zn", "2i", 0.373, 0.8792, 0.7415], ["Ga", "1e", 0.5, 0.5, 0]], "relaxed_in": "r²SCAN", "starting_structure": "a calculated one from the Alexandria database"}, "ground_state": {"method": "r²SCAN", "program": "dft", "energy_above_hull_meV_per_atom": 59, "magnetic_order": "none"}, "notes_on_the_results": {"notes": ["The free electrons' plasma energy is 7.68 eV (8.1 at 23° from b, 7.5 at 32° from c and 7.4 at 65° from a). With the transitions between bands, the lowest plasmon lies at 12.18 eV, where the mean ε₁ rises through zero and ε₂, with the free electrons' part, is 0.99.", "The mean ε₂ of the transitions between bands is already over 1 at 0.3 eV, the lowest energy that is looked at, so no onset is given. A clear window, in which it stays under 1 just above the plasmon, is looked for only where the plasmon lies under 5 eV.", "At 633 nm, by axis, ε is −21 + 34i at 10° from a, −12 + 33i at 36° from c and −3.6 + 18i at 17° from b. Depending on the polarisation, the reflectance runs from 56 to 74%, a contrast of 18 points.", "The absorption of a small sphere of it in water has no strong, clear peak between 0.5 and 5 eV, but rises to 107 μm² per μm³ by 5 eV. The sphere's plasmon needs ε₁ near −3.5 and a small ε₂."]}, "run_times": {"this_property": ["r²SCAN single point with independent-particle optics (8 atoms, 490 k-points, 93 bands, k·p interpolation between the k-points): 63 s on 16 vCPUs (AMD EPYC)."]}}